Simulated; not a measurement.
{"film": "amorphous In–Ga oxide (In:Ga = 1:1)", "defect": "one added H", "method": "Plane-wave PAW DFT in VASP 6.6.1, with the potentials In_d, Ga_d_GW, Zn, O and H, at 450 eV, in a periodic amorphous cell of about 72 metal atoms, made self-consistent at the one k-point (¼, ¼, ¼). Each run begins with a rough one in PBEsol, which in a charged cell gives a BRMIX warning, as it starts from neutral atoms. Every run is a single point at a structure that r²SCAN relaxed in our DFT code, in a cell that a learned potential had quenched. A defect's structure is a minimum from a search about one site. It needn't be the lowest there, nor its charge the stable one. The cell has one defect for about 100 O, and a uniform background cancels any charge. Its O are matched to the perfect film's by the least movement, which also names any vacant site, and a distance from the defect is from the nearest of that site and its H. r²SCAN and LAK are meta-GGAs, and HSE06 is a screened hybrid. A shift is a core electron's binding energy, as XPS sees it, less its element's mean in the perfect cell. An initial-state shift has no hole, and is that of the depth of r²SCAN's 1s level, for the metals too. A shift with the hole comes from the cost in total energy of taking an electron from one atom's O 1s, In 3d, Ga 2p or Zn 2p shell and out of the cell, while the valence electrons relax, without spin, and the atoms and the other core electrons are held. That cost less the 1s level's depth is set against its mean over eight O, or two atoms of that metal, drawn at random from the perfect cell, and the difference is added to the initial-state shift. A defect's cell is aligned with the perfect one on the levels of the half of the atoms that lie furthest from the defect. The atoms described are any hydroxyl's O, the nearest metal to any H on metal and, where electrons are trapped, the nearby metal or pair of metals whose spheres gain most s electrons in r²SCAN. Beside an H, those must also match the metals that hold the electrons in our DFT code. If that leaves no O or no metal, the most changed one is added, which is that within 4 Å whose 1s level the defect moves most, up or down. In, Ga and Zn count as bonded to O within 2.65, 2.35 and 2.5 Å, and to H within 2.45, 2.2 and 2.25, and H to O within 1.3.", "film's_making": "The film is modelled by 8 cubic, periodic and stoichiometric cells of 180 atoms, with no surface and no hydrogen of their own. A learned potential cooled each from a melt, at 10 K/ps from 1,900 to 700 K, at no pressure. r²SCAN relaxed the cells to zero pressure, though a cube keeps a shear stress of about 1 GPa, and aged them: it put a vacancy (neutral, and +2) or a proton at each O, or a hydride beside each metal atom, relaxed, undid that and relaxed again, and kept any form that was over 0.04 eV lower with no O–O or metal–metal bond. A wider search can still find lower ones. A sputtered or ALD film isn't made so, and its structure may differ.", "known_errors": "An initial-state shift can have the wrong sign beside a defect: in our first 450 or so defects, r²SCAN's hole added 0.4 to 1.0 eV at a hydroxyl, and took 0.3 to 1.0 eV from a metal with trapped electrons, 0.2 ± 0.1 from a hydride's metal and 0.1 ± 0.2 from an O beside a vacancy. Beside a charged defect that was alone, with no free carriers, the shifts would be roughly 0.2 eV higher for each positive charge and lower for each negative one, which can be 100% of them, and that isn't added. The few drawn atoms leave the zero of the shifts with a hole unsure by about 0.04 eV, or 8% of a shift of 0.5 eV. In five defects' cells, a cutoff of 600 eV or four k-points moved r²SCAN's shifts by at most 0.01 eV, or 2% of their mean size. Between gases, such shifts were within about 5% of those of PySCF with all electrons, though each metal had only two or three gases. No larger cell was tried, and no second code has repeated a film.", "lab_check": "Against hydroxyls' measured O 1s shifts in eight crystalline hydroxides and oxyhydroxides, r²SCAN's were 14% (0.16 eV) off on average, mostly too small, which passes our bar of 25%. LAK's and HSE06's were 12% off. In amorphous InGaZnO₄, ZnGa₂O₄ and ZnAl₂O₄, seven separations of O 1s from a metal's line, less the same in that metal's own oxide, were 92% (0.23 eV) off in r²SCAN, which misses that bar, though the sources themselves scatter by 0.1 to 0.3 eV. The shifts of metal–metal bonds in GaSe and InSe had the right sign and were 33% too small, but are too few for a test. No shift at a vacancy or a hydride was checked.", "series": "XPS shifts: added H atoms in amorphous In–Ga oxide (In:Ga = 1:1)", "cell": {"name": "cell 2, site 170", "atoms_with_no_defect": "In36 Ga36 O108", "side_Å": 13.21, "film's_density_g/cm³": 6.02}, "charge": "−1", "hydrogen_is": "a hydroxyl", "atoms_within_4_Å_of_the_defect_or_described_below,_by_their_numbers_in_this_cell,_xyz_in_Å": "H 180: 0.00 0.00 0.00; O 83: 0.68 0.27 -0.65; O 176: -0.38 0.21 1.75; O 140: -2.08 0.89 -0.71; In 26: 1.54 1.56 1.03; Ga 46: -1.70 1.46 1.08; In 11: 0.85 -1.57 -1.79; O 98: -0.24 2.59 0.30; O 170: -1.11 -2.07 -1.27; In 5: -0.56 1.66 -2.02; Ga 58: -0.16 -1.37 2.64; O 173: 2.55 -0.25 1.59; O 89: -0.20 -0.18 -3.17; Ga 70: -1.42 -2.90 0.31; In 30: -2.95 -0.89 -1.10; O 107: -0.02 -2.90 1.53; O 174: 2.91 -0.91 -1.46; O 149: -2.80 -1.83 0.89; O 145: 2.82 2.18 -0.61; Ga 51: 3.61 -0.95 0.29; O 116: 1.47 -3.51 -0.80; O 161: -3.27 0.72 2.08; In 6: 3.10 0.90 -2.30; O 164: 1.61 1.73 3.18; In 22: 1.27 3.65 -3.42", "about_this_form": ["Its H is bonded as at charge +1, and metals nearby trap the two further electrons. Except in Ga-rich films with no In, such forms nearly always lie over their site's form at +1 in HSE06, even with the Fermi level at the conduction edge.", "The film doesn't go back once this defect is undone, so its changes include a lasting rearrangement."], "atoms": [{"line": "O 1s of atom 83", "is": "a hydroxyl's O", "neighbours_(and_how_many_O_each_metal_has)": "In at 2.17 Å (6 O), In at 2.29 Å (7 O), In at 2.31 Å (5 O); H at 0.979 Å", "from_the_defect_Å": 0.98, "in_the_perfect_film": "Ga at 1.89 Å (5 O), In at 2.08 Å (5 O), In at 2.10 Å (6 O)", "moved_from_there_Å": 3.07, "initial-state_shift_in_r²SCAN_eV": -0.11, "of_which_the_change_from_the_perfect_film_eV": 0.14, "shift_with_the_hole_eV": {"r²SCAN": 0.41, "LAK": 0.52, "HSE06": 0.38}}, {"line": "In 3d of atom 22", "is": "a metal with a share of the trapped electrons", "neighbours": "O at 2.14, 2.17, 2.20 and 2.32 Å; nearest metal In at 3.04 Å", "from_the_defect_Å": 5.16, "in_the_perfect_film": "O at 2.08, 2.10, 2.10, 2.15, 2.19 and 2.58 Å; nearest metal Ga at 3.26 Å", "moved_from_there_Å": 0.56, "s_electrons_gained_in_r²SCAN": 0.12, "initial-state_shift_in_r²SCAN_eV": 0.05, "of_which_the_change_from_the_perfect_film_eV": 0.53, "shift_with_the_hole_eV": {"r²SCAN": -0.59, "LAK": -0.59, "HSE06": -0.63}}, {"line": "In 3d of atom 5", "is": "a metal with a share of the trapped electrons", "neighbours": "O at 2.14, 2.20, 2.31, 2.52 and 2.54 Å; nearest metal In at 3.04 Å", "from_the_defect_Å": 2.67, "in_the_perfect_film": "O at 2.08, 2.11, 2.12, 2.22 and 2.26 Å; nearest metal Ga at 2.97 Å", "moved_from_there_Å": 0.74, "s_electrons_gained_in_r²SCAN": 0.09, "initial-state_shift_in_r²SCAN_eV": 0.25, "of_which_the_change_from_the_perfect_film_eV": 0.16, "shift_with_the_hole_eV": {"r²SCAN": -0.41, "LAK": -0.37, "HSE06": -0.46}}], "other_atoms_within_4_Å": {"columns": "the atom (and its neighbours), its distance from the defect in Å, its initial-state shift in r²SCAN, and the change in that from the perfect film, in eV", "rows": ["O 176 (InGa2, was InGa3) 1.81 -0.42 -0.37", "O 140 (In2Ga) 2.37 -0.59 -0.36", "In 26 (7 O, was 6 O) 2.42 -0.08 -0.34", "Ga 46 (6 O) 2.48 -0.32 -0.10", "In 11 (6 O, was 5 O) 2.53 -0.39 -0.25", "O 98 (In2Ga2, was InGa2) 2.62 -0.28 -0.14", "O 170 (In2Ga) 2.67 -0.63 -0.26", "Ga 58 (4 O) 2.98 -0.03 -0.11", "O 173 (In2Ga) 3.02 -0.54 -0.32", "O 89 (In2Ga) 3.18 -0.61 -0.43", "Ga 70 (4 O) 3.24 -0.30 -0.33", "In 30 (6 O) 3.28 -0.30 -0.25", "O 107 (Ga3) 3.28 0.65 -0.20", "O 174 (In2Ga) 3.38 -0.14 -0.40", "O 149 (In2Ga, was In2Ga2) 3.46 -0.73 -0.55", "O 145 (In2Ga) 3.62 -0.13 0.01", "Ga 51 (4 O) 3.75 -0.36 -0.30", "O 116 (In2Ga) 3.89 -0.54 -0.24", "O 161 (In2Ga2) 3.94 -0.06 -0.02", "In 6 (5 O) 3.96 0.04 -0.15", "O 164 (In2Ga, was In3Ga) 3.96 -0.18 -0.45"]}, "initial-state_shifts_in_r²SCAN_of_the_cell's_107_O_other_than_a_hydroxyl's": {"mean_change_from_the_perfect_film_of_the_13_within_4_Å_eV": -0.29, "greatest_eV": {"here": 1.21, "at_the_same_sites_in_the_perfect_film": 1.05}, "number_over_+0.8_eV": {"here": 2, "at_the_same_sites_in_the_perfect_film": 2}}, "rough_addition_to_the_shifts_beside_the_defect_if_it_were_alone,_with_no_background_or_free_carriers,_as_a_point_charge_in_the_film's_calculated_static_permittivity_eV": -0.2, "mean_seconds_for_one_hole_on_16_vCPUs,_with_the_last_two_starting_from_r²SCAN's_orbitals": {"the start in PBEsol": 375, "r²SCAN": 478, "LAK": 584, "HSE06": 3091}, "run_times": ["r²SCAN ground state, with core levels and field gradients, in VASP, 2 runs (180 to 181 atoms): 407 to 707 s each on 16 vCPUs (AMD EPYC, Intel Xeon).", "single points with a core hole in r²SCAN, then LAK, then HSE06, in VASP, 3 runs (181 atoms): 4,296 to 4,975 s each on 16 vCPUs (AMD EPYC).", "LAK ground state, with core levels and field gradients, in VASP (181 atoms): 1,215 s on 16 vCPUs (Intel Xeon).", "HSE06 ground state, with core levels and field gradients, in VASP (181 atoms): 3,737 s on 16 vCPUs (AMD EPYC)."]}